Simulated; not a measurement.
{"formula": "YV6Sn6", "space_group": "P6/mmm", "property": "plasma frequency and Fermi velocity", "method": {"name": "r²SCAN", "program": "The DFT code and BoltzTraP2 26.3.1", "known_error": "In our tests on 28 metals, its plasma frequencies missed the measured ones by 13% in the median and were mostly too high, most of all in the magnets Fe and FeSn, at 1.7 and 2.6 times the measured."}, "notes": ["BoltzTraP2 interpolated the bands from 488 irreducible k-points. The sums over the Fermi surface are at 300 K, without spin–orbit coupling. The plasma frequency is Drude's, unscreened. All electrons are taken to have one mean free path λ, which isn't calculated. Correlations that make electrons heavier are left out.", "The remaining notes are on the crystal's structure and ground state.", "r²SCAN puts grey tin, the reference for Sn, about 0.1 eV per atom too far below white tin, the metal (against the real difference in Mehl et al., arXiv:2010.07168). So a metal's formation energy can be about 0.1 eV too high for each Sn atom, as our fit to measured intermetallics also finds, with a wide scatter. That changes its energy above the hull only where elemental Sn is a competing phase."], "structure": {"cell": {"a": 5.477, "c": 9.219}, "sites": [["Y", "1a", 0, 0, 0], ["V", "6i", 0.5, 0, 0.2486], ["Sn", "2c", "1/3", "2/3", 0], ["Sn", "2d", "1/3", "2/3", 0.5], ["Sn", "2e", 0, 0, 0.3296]], "relaxed_in": "r²SCAN", "starting_structure": "a calculated one from the Materials Project"}, "values": {"plasma_frequency_eV": 1.9, "rms_fermi_velocity_1e5_m_per_s": 3.0, "resistivity_times_mean_free_path_1e-16_ohm_m2": 43.7, "lowest_plasma_frequency_eV": 1.63, "highest_plasma_frequency_eV": 2.03, "resistivity_times_mean_free_path_along_best_axis_1e-16_ohm_m2": 39.5, "resistivity_times_mean_free_path_along_worst_axis_1e-16_ohm_m2": 55.5}, "ground_state": {"method": "r²SCAN", "program": "dft", "energy_above_hull_meV_per_atom": 8, "magnetic_order": "none"}, "notes_on_the_results": {"notes": ["The plasma frequency is 2.03 eV in the ab plane and 1.63 along c, with a root mean square of 1.90.", "The resistivity times λ is 39.5 × 10⁻¹⁶ Ω m² in the ab plane and 55.5 along c, with a harmonic mean of 43.7."]}, "run_times": {"this_property": ["r²SCAN single point with band energies (13 atoms, 245 k-points, bands at 36 k-points): 13 s on 4 vCPUs (AMD EPYC).", "r²SCAN single point with band energies, 6 runs (13 atoms, 245 k-points): from 6 s (bands at 76 k-points) to 27 s (bands at 488 k-points) on 16 vCPUs (AMD EPYC), summing to 1.9 min.", "BoltzTraP2, band interpolation and Boltzmann transport, 4 runs (13 atoms, 9 bands): from 4 s (36 irreducible k-points) to 7 s (488 irreducible k-points) on 4 vCPUs (AMD EPYC), summing to 20 s.", "Together these used 33 vCPU-minutes."]}}